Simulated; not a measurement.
{"material": "amorphous SiO₂/largely crystalline HfO₂ with an oxide layer of 75% Sc and 25% Bi", "family": "dipole layers between amorphous silica and largely crystalline hafnia", "design": {"dopant": "Bi", "codopant": "Sc", "share": 75}, "added_cations_1e14_per_cm2": {"Bi": 1.81, "Sc": 5.44}, "method": "Learned potentials made this structure. NEP89 quenched the two films, and PET-MAD relaxed them, and then, with every mass set to 25 u, melted the middle of the stack at 5000 K, held it at 3200 K for 4.5 ps, cooled it to 1400 K in 9 ps and then to 100 K, and relaxed it. r²SCAN at 500 eV (PAW, Γ point, dipole correction) then relaxed it for up to 12 steps, towards 0.12 eV/Å. Atoms tagged 0 stayed where the potentials put them, and those tagged 2 moved as one body. The undoped stacks' and crystalline oxides' values were calculated beforehand in the DFT code, with the same PAW files. A threshold shift is the vacuum step of a blank, which is the same stack with a layer of HfO₂, less this stack's.", "check_against_measurements": "This method missed its check: for six elements, differences between mean shifts were 0.32 V off, where 0.25 was allowed and predicting no change gives 0.44. That supports a large change's direction, and not its size. The other quantities are unchecked. No measured shift was compared for Bi. Measured with Sc alone, in other stacks: −0.05 V for a whole film of its oxide, with fixed charge taken out (Adachi et al., ECS Transactions 11(4), 157, 2007).", "limits": "There is no silicon channel, gate metal or fixed charge, and the layer was put at the interface by hand. The potentials have no explicit long-range electrostatics. PET-MAD's energies favour large dipoles more than r²SCAN's do, so it probably exaggerates differences between layers. The slab's free faces can set its gap. The melt's height is fixed by an assumed volume for each oxide, which the added thickness mostly repeats.", "note": "This is one small glass. Its step scatters from glass to glass by 0.6 to 1.2 V, depending on the layer, so only the mean of many is a prediction. A state's shares are as the DFT code divides it among the atoms, and another division would give other shares.", "zero_of_the_shifts": "The blank only adds HfO₂ to HfO₂, which should shift nothing, yet its vacuum step lies 0.26 ± 0.05 V from that of the stack with no layer, for an unknown cause. So the zero of these shifts is unsure by about that much, and those from the blank were mostly more negative than the measured ones.", "threshold_shift_of_all_cells_V": {"mean": -0.292, "standard_error": 0.066, "cells": 126, "mean_from_the_stack_with_no_layer": -0.022}, "r2SCAN": {"vacuum_step_hafnia_less_silica_eV": -2.776, "slab_gap_eV": 3.191, "highest_filled_state_shares": {"O": 0.95, "Si": 0.03, "Hf": 0.0, "Sc": 0.02, "Bi": 0.0}, "lowest_empty_state_shares": {"O": 0.4, "Si": 0.0, "Hf": 0.6, "Sc": 0.0, "Bi": 0.0}, "threshold_shift_V": 1.81, "largest_force_left_eV_per_angstrom": 0.103, "dopants": {"Bi": {"effective_coordination_number": 3.5, "oxygen_bond_angstrom": 2.147, "share_of_its_oxygens_on_Si": 0.67, "share_of_its_oxygens_on_Hf": 0.33}, "Sc": {"effective_coordination_number": 4.59, "oxygen_bond_angstrom": 2.058, "share_of_its_oxygens_on_Si": 0.56, "share_of_its_oxygens_on_Hf": 0.52}}, "Si_O_Si_bridges": 38, "oxygens_on_one_Si": 21, "O_O_bonds": 0}, "HSE06_on_that_structure": {"vacuum_step_hafnia_less_silica_eV": -2.997, "slab_gap_eV": 4.173}, "structure_from_the_learned_potentials": {"cell_angstrom": [10.5, 10.5, 29.0], "elements": "O Si Si Si O O O Si O O O O O O O Si O O Si Si O O Si O O Si O O Si O Si O Si O Si O O O Si O O O O O Si Si O O O Si O O O O Si O O Si O O O O O Si O Si O Si Si Si O O O O Hf O O O Hf Hf O Hf O Hf Hf O O Hf O O O O Hf O O O O Hf Hf O O O Hf O O Hf O O O O Hf O Hf Hf O O Hf Hf Hf O O O O O O O O O Hf O O Hf Hf Hf Hf O O O O Hf O O O O Sc Bi O O Sc Sc O O O Sc Bi O O Sc O O Sc O O O", "tags": "00010101100101010011101101110001011110000001000010010101011110101100010112121211111222221212111212222222112122211212121121221211112122121122211111111111111111111111", "positions_angstrom": [[7.743, 0.365, 5.597], [9.655, 6.299, 8.216], [7.18, 1.645, 6.472], [9.19, 6.358, 11.406], [1.966, 5.513, 5.799], [2.648, 4.075, 9.649], [10.245, 7.582, 7.431], [2.102, 8.737, 10.216], [1.44, 1.824, 13.697], [6.762, 8.245, 5.403], [7.498, 1.3, 8.05], [9.558, 0.716, 10.193], [8.402, 5.485, 7.566], [5.637, 7.344, 12.091], [0.429, 5.288, 8.138], [8.121, 6.732, 15.338], [3.124, 0.401, 6.824], [3.268, 7.054, 7.562], [8.815, 8.677, 13.269], [2.109, 2.342, 12.333], [4.226, 3.026, 14.43], [9.973, 4.476, 5.846], [4.88, 2.569, 12.986], [10.443, 5.53, 12.235], [5.882, 6.712, 7.39], [8.484, 4.059, 15.52], [9.261, 7.888, 11.953], [7.064, 10.168, 10.182], [1.796, 0.036, 7.694], [5.55, 1.588, 6.273], [4.544, 6.226, 8.148], [1.501, 7.255, 10.25], [3.195, 3.532, 8.24], [9.364, 6.453, 9.8], [0.041, 5.326, 13.929], [5.591, 0.908, 15.95], [7.979, 10.053, 12.877], [1.057, 1.199, 8.588], [6.973, 10.341, 8.599], [4.412, 6.795, 5.264], [4.245, 4.676, 7.766], [9.366, 8.758, 5.412], [4.045, 2.17, 8.349], [3.668, 1.833, 12.173], [7.913, 9.271, 5.992], [8.308, 4.665, 6.168], [7.144, 5.593, 5.365], [2.264, 9.379, 8.739], [1.164, 2.026, 11.074], [2.872, 6.86, 5.984], [5.365, 10.351, 8.241], [4.657, 6.527, 9.728], [7.734, 9.245, 7.641], [3.579, 8.658, 10.939], [6.051, 6.814, 5.778], [1.534, 5.444, 14.434], [7.751, 3.126, 6.142], [4.336, 7.235, 11.18], [1.217, 9.952, 10.87], [4.718, 6.002, 14.76], [7.652, 7.79, 14.096], [1.903, 3.441, 7.228], [2.187, 3.952, 12.371], [0.908, 4.65, 6.705], [8.916, 4.318, 19.451], [5.201, 5.963, 16.297], [0.64, 10.018, 6.723], [0.274, 8.526, 6.231], [4.538, 0.976, 7.391], [0.649, 0.816, 10.157], [1.712, 7.989, 5.594], [6.578, 6.938, 16.267], [5.795, 2.31, 17.98], [2.206, 5.865, 21.915], [9.97, 2.496, 19.532], [10.179, 2.37, 21.709], [5.345, 4.03, 12.469], [2.207, 9.366, 21.918], [4.754, 2.491, 19.698], [2.097, 4.037, 18.291], [3.692, 7.497, 19.86], [10.211, 5.862, 19.589], [7.896, 10.332, 15.729], [3.672, 9.364, 23.316], [6.337, 0.621, 22.214], [7.452, 2.373, 21.916], [4.924, 5.871, 21.731], [6.337, 7.619, 22.214], [2.797, 1.186, 16.227], [4.967, 0.618, 23.688], [0.712, 9.025, 17.792], [7.782, 4.121, 23.732], [10.127, 9.218, 19.51], [6.063, 1.458, 13.148], [0.872, 4.077, 20.108], [7.449, 9.371, 21.919], [7.788, 2.756, 16.164], [3.672, 2.364, 23.316], [8.929, 2.37, 23.296], [10.221, 7.62, 23.663], [7.781, 0.622, 23.731], [10.178, 5.869, 21.708], [3.671, 5.865, 23.313], [4.924, 9.37, 21.732], [8.959, 7.46, 19.4], [7.32, 3.937, 18.099], [2.524, 7.614, 23.732], [3.115, 2.068, 18.667], [2.524, 4.115, 23.731], [4.968, 7.616, 23.689], [1.092, 0.615, 22.196], [0.924, 7.668, 20.076], [9.753, 9.551, 16.183], [1.092, 4.114, 22.194], [5.645, 0.642, 20.098], [2.524, 0.614, 23.736], [4.334, 2.489, 16.346], [8.929, 5.868, 23.296], [7.383, 7.81, 18.121], [0.617, 2.68, 17.919], [10.222, 4.116, 23.664], [4.237, 6.574, 17.511], [10.22, 0.619, 23.664], [4.968, 4.118, 23.69], [8.242, 1.984, 18.666], [4.925, 2.371, 21.733], [3.695, 4.402, 19.476], [0.259, 0.715, 16.358], [4.823, 9.311, 19.599], [6.11, 9.449, 17.982], [2.207, 2.363, 21.918], [5.004, 5.955, 19.556], [1.092, 7.616, 22.194], [8.928, 9.369, 23.296], [7.13, 0.725, 17.38], [7.451, 5.87, 21.917], [2.651, 3.766, 16.426], [8.651, 9.791, 18.206], [7.782, 7.619, 23.73], [6.337, 4.12, 22.214], [10.177, 9.369, 21.709], [1.193, 5.879, 18.187], [0.488, 0.601, 19.842], [9.987, 9.114, 14.282], [1.839, 5.356, 10.829], [6.148, 10.136, 14.297], [5.538, 4.425, 16.778], [6.202, 7.787, 20.038], [3.287, 5.034, 13.688], [6.351, 5.718, 12.938], [3.164, 9.631, 18.527], [8.776, 7.691, 16.572], [9.634, 6.435, 14.639], [1.198, 2.295, 15.519], [7.923, 1.118, 11.353], [3.326, 6.207, 11.99], [6.782, 5.907, 18.557], [1.842, 0.554, 17.853], [8.676, 4.965, 16.865], [7.528, 5.17, 14.698], [2.346, 7.679, 18.434], [6.136, 4.016, 20.047], [7.899, 5.533, 11.803], [9.877, 3.872, 14.618]]}, "structure_after_r2SCAN": {"cell_angstrom": [10.5, 10.5, 29.0], "elements": "O Si Si Si O O O Si O O O O O O O Si O O Si Si O O Si O O Si O O Si O Si O Si O Si O O O Si O O O O O Si Si O O O Si O O O O Si O O Si O O O O O Si O Si O Si Si Si O O O O Hf O O O Hf Hf O Hf O Hf Hf O O Hf O O O O Hf O O O O Hf Hf O O O Hf O O Hf O O O O Hf O Hf Hf O O Hf Hf Hf O O O O O O O O O Hf O O Hf Hf Hf Hf O O O O Hf O O O O Sc Bi O O Sc Sc O O O Sc Bi O O Sc O O Sc O O O", "tags": "00010101100101010011101101110001011110000001000010010101011110101100010112121211111222221212111212222222112122211212121121221211112122121122211111111111111111111111", "positions_angstrom": [[7.743, 0.365, 5.597], [9.655, 6.299, 8.216], [7.18, 1.645, 6.472], [9.218, 6.566, 11.387], [1.966, 5.513, 5.799], [2.664, 4.104, 9.648], [10.245, 7.582, 7.431], [2.086, 8.826, 10.233], [1.46, 2.021, 13.667], [6.762, 8.245, 5.403], [7.498, 1.3, 8.05], [9.584, 0.823, 10.233], [8.402, 5.485, 7.566], [5.663, 7.564, 12.004], [0.429, 5.288, 8.138], [8.125, 7.071, 15.28], [3.124, 0.401, 6.824], [3.268, 7.054, 7.562], [8.816, 8.967, 13.167], [2.118, 2.538, 12.295], [4.233, 3.331, 14.355], [9.973, 4.476, 5.846], [4.897, 2.86, 12.915], [10.455, 5.768, 12.235], [5.882, 6.712, 7.39], [8.471, 4.411, 15.483], [9.27, 8.119, 11.887], [7.099, 10.207, 10.179], [1.796, 0.036, 7.694], [5.55, 1.588, 6.273], [4.544, 6.226, 8.148], [1.465, 7.358, 10.294], [3.195, 3.532, 8.24], [9.372, 6.531, 9.784], [0.045, 5.631, 13.907], [5.585, 1.265, 15.877], [7.98, 10.341, 12.788], [1.057, 1.199, 8.588], [6.973, 10.341, 8.599], [4.412, 6.795, 5.264], [4.245, 4.676, 7.766], [9.366, 8.758, 5.412], [4.045, 2.17, 8.349], [3.694, 2.081, 12.138], [7.913, 9.271, 5.992], [8.308, 4.665, 6.168], [7.144, 5.593, 5.365], [2.264, 9.379, 8.739], [1.199, 2.149, 11.043], [2.872, 6.86, 5.984], [5.365, 10.351, 8.241], [4.644, 6.574, 9.721], [7.734, 9.245, 7.641], [3.58, 8.774, 10.9], [6.051, 6.814, 5.778], [1.531, 5.73, 14.428], [7.751, 3.126, 6.142], [4.351, 7.372, 11.125], [1.246, 10.061, 10.894], [4.707, 6.304, 14.692], [7.659, 8.109, 14.027], [1.903, 3.441, 7.228], [2.137, 4.151, 12.374], [0.908, 4.65, 6.705], [8.888, 4.744, 19.372], [5.194, 6.335, 16.221], [0.64, 10.018, 6.723], [0.274, 8.526, 6.231], [4.538, 0.976, 7.391], [0.675, 0.908, 10.168], [1.712, 7.989, 5.594], [6.569, 7.302, 16.188], [5.758, 2.685, 17.92], [2.128, 6.305, 21.822], [9.94, 2.923, 19.441], [10.101, 2.81, 21.616], [5.334, 4.311, 12.383], [2.129, 9.806, 21.825], [4.698, 2.91, 19.606], [2.063, 4.446, 18.187], [3.647, 7.923, 19.756], [10.175, 6.288, 19.487], [7.908, 10.738, 15.632], [3.594, 9.804, 23.223], [6.259, 1.061, 22.121], [7.374, 2.812, 21.823], [4.846, 6.31, 21.638], [6.259, 8.059, 22.121], [2.788, 1.58, 16.193], [4.889, 1.058, 23.595], [0.673, 9.438, 17.71], [7.705, 4.561, 23.639], [10.081, 9.644, 19.407], [6.118, 1.799, 13.102], [0.838, 4.512, 20.016], [7.371, 9.811, 21.826], [7.762, 3.126, 16.145], [3.594, 2.804, 23.223], [8.851, 2.81, 23.203], [10.143, 8.06, 23.57], [7.703, 1.062, 23.638], [10.1, 6.309, 21.616], [3.593, 6.304, 23.22], [4.846, 9.81, 21.64], [8.927, 7.885, 19.301], [7.276, 4.344, 18.052], [2.446, 8.054, 23.639], [3.021, 2.482, 18.659], [2.446, 4.555, 23.638], [4.89, 8.056, 23.596], [1.014, 1.055, 22.104], [0.878, 8.097, 19.989], [9.744, 9.932, 16.063], [1.014, 4.554, 22.101], [5.598, 1.065, 20.027], [2.446, 1.054, 23.644], [4.341, 2.846, 16.27], [8.851, 6.308, 23.203], [7.351, 8.223, 18.02], [0.568, 3.097, 17.817], [10.145, 4.556, 23.572], [4.232, 6.979, 17.418], [10.142, 1.059, 23.571], [4.89, 4.558, 23.597], [8.207, 2.397, 18.624], [4.847, 2.811, 21.64], [3.665, 4.824, 19.359], [0.244, 1.1, 16.267], [4.789, 9.74, 19.495], [6.082, 9.856, 17.899], [2.129, 2.803, 21.825], [4.961, 6.381, 19.446], [1.014, 8.056, 22.101], [8.85, 9.809, 23.203], [7.136, 1.143, 17.284], [7.373, 6.31, 21.824], [2.67, 4.143, 16.349], [8.616, 10.211, 18.109], [7.704, 8.059, 23.638], [6.259, 4.56, 22.122], [10.099, 9.809, 21.616], [1.162, 6.299, 18.099], [0.445, 1.028, 19.77], [9.983, 9.43, 14.187], [1.872, 5.461, 10.771], [6.181, 10.474, 14.212], [5.526, 4.812, 16.747], [6.147, 8.214, 19.956], [3.272, 5.281, 13.655], [6.351, 5.976, 12.893], [3.131, 10.045, 18.432], [8.764, 8.082, 16.493], [9.638, 6.749, 14.605], [1.185, 2.673, 15.426], [7.873, 1.326, 11.174], [3.347, 6.363, 11.958], [6.761, 6.331, 18.505], [1.793, 0.967, 17.782], [8.652, 5.359, 16.807], [7.516, 5.504, 14.658], [2.304, 8.106, 18.33], [6.084, 4.438, 19.964], [7.931, 5.76, 11.827], [9.865, 4.186, 14.597]]}, "run_times": ["melt and quench of 2 cells with the learned potential PET-MAD, 64 runs (164 atoms): 3,296 to 5,388 s each on 4 vCPUs (AMD EPYC).", "r²SCAN relaxation, 126 runs (164 atoms): 92 to 1,962 s each on 16 vCPUs (AMD EPYC, Intel Xeon).", "HSE06 single point, 4 runs (164 atoms): 405 to 858 s each on 16 vCPUs (AMD EPYC, Intel Xeon)."]}